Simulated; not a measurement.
{"formula": "Cu5AgAu4", "space_group": "Pmmm", "property": "optical response and colour of a metal", "method": {"name": "r²SCAN", "program": "dft", "known_error": "In our tests on 21 metals, its reflectance near 633 nm missed the measured one by 4 percentage points in the median, but by 19 to 28 in copper, TiN and AuAl₂, and in an earlier test by 38 in VN."}, "notes": ["The spectrum is that of independent particles, without local fields or spin–orbit coupling. The free electrons' damping isn't calculated, but taken as 0.1 eV. The transitions between bands are smeared by 0.1 eV, and their lifetimes, which would smooth peaks and dips, are left out.", "A reflectance is a flat surface's at normal incidence, and the colour is that of its mirror reflection in daylight. They and ε are means over polarisations. The film is free-standing and has that mean ε, and the sunlight is AM1.5G. The sphere is far smaller than the wavelength, and a value for a range is a mean over photon energy.", "r²SCAN puts the filled d bands of Cu and Au too high, so any transitions from them begin too low, in a true metal by some tenths of an eV.", "The lowest plasmon is taken as the first energy at which ε₁ rises through zero with an ε₂ under 2, or under 5 if that zero is sharp."], "structure": {"cell": {"a": 2.848, "b": 3.557, "c": 14.316}, "sites": [["Cu", "1a", 0, 0, 0], ["Cu", "2q", 0, 0, 0.2003], ["Cu", "2q", 0, 0, 0.3995], ["Ag", "1h", 0.5, 0.5, 0.5], ["Au", "2t", 0.5, 0.5, 0.1002], ["Au", "2t", 0.5, 0.5, 0.3011]], "relaxed_in": "r²SCAN", "starting_structure": "a calculated one from the Alexandria database"}, "values": {"unscreened_plasma_energy_of_free_electrons_eV": 8.17, "least_unscreened_plasma_energy_over_polarisations_eV": 7.86, "polarisation_of_plasmon_and_onset": "none, as they are those of the mean ε", "lowest_plasmon_eV": null, "interband_onset_eV": null, "reflectance_percent": {"450 nm": 52, "550 nm": 64, "633 nm": 73, "650 nm": 76}, "permittivity_at_633_nm": {"ε1": -9.9, "ε2": 6.7}, "interband_ε2": {"0.5 eV": 36, "0.75 eV": 13, "1 eV": 5.4, "1.25 eV": 2.9, "1.5 eV": 1.9, "2 eV": 6.3, "3 eV": 6.7, "5 eV": 4.7}, "plasmonic_quality_−ε1/ε2_at_633_nm": 1.5, "colour_CIELAB": {"L*": 84, "a*": 1, "b*": 12, "C*": 12}, "sunlight_absorbed_by_an_opaque_piece_percent": 21, "daylight_through_a_10_nm_film_percent": 43, "width_of_hyperbolic_range_eV": 0.0, "absorption_of_a_small_sphere_in_water_um2_per_um3": {"400 to 700 nm": 31, "700 to 1350 nm": 1.2}, "mean_interband_ε2_from_800_to_2500_nm": 9.1}, "ground_state": {"method": "r²SCAN", "program": "dft", "energy_above_hull_meV_per_atom": 32, "magnetic_order": "none"}, "notes_on_the_results": {"notes": ["The free electrons' plasma energy is 8.17 eV (8.5 along a, 7.9 along b and 8.1 along c). The mean ε₁ first rises through zero at 6.24 eV, but with an ε₂ of 3.9 that is too damped to count as a plasmon. With such a loss a zero counts only if its width is under a fifth of its energy, and this one's width is more than that energy. The mean ε has no plasmon up to 23 eV.", "Up to 8 eV, the mean ε₂ of the transitions between bands has a local peak of 7.6 at 3.6 eV. It is already over 1 at 0.3 eV, the lowest energy that is looked at, so no onset is given.", "At 633 nm, depending on the polarisation, it reflects 75% along a, 70% along b and 75% along c, a contrast of 5 points.", "The absorption of a small sphere of it in water has no strong, clear peak between 0.5 and 5 eV, but rises to 85 μm² per μm³ by 5 eV. The sphere's plasmon needs ε₁ near −3.5 and a small ε₂.", "From 5.80 eV to 6.92 eV, ε₁ is negative for one polarisation and positive for another, and that is the widest of several such stretches. But to count as hyperbolic it has to be larger in size than ε₂ in both, and no such range is 0.05 eV wide. Within that stretch it comes nearest at 6.14 eV, where ε is −0.32 + 3.8i along a, 0.32 + 3.9i along b and −0.26 + 3.9i along c."]}, "run_times": {"this_property": ["r²SCAN single point with independent-particle optics (10 atoms, 396 k-points, 198-point k-mesh for the optics, 145 bands, k·p interpolation between the k-points): 3.4 min on 4 vCPUs (AMD EPYC)."]}}